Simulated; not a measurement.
{"material": "amorphous Al₄₉Si₃₂P₁₉ oxide", "family": "silicate glasses and oxynitrides", "design": {"base": "Al", "second": "P", "second_percent": 19, "third": "Si", "third_percent": 32, "fourth": null, "fourth_percent": 0, "nitrogen": 0}, "nominal_atomic_percent": {"Al": 17.19, "O": 64.91, "P": 6.67, "Si": 11.23}, "method": "One cell of this glass, which learned potentials quenched from the melt and DFT then relaxed. One cell's values scatter about the glass's. Springs kept the hot anions from pairing. So fast a quench leaves more disorder than a real glass has, and the composition may really crystallise or unmix. VASP then calculated the cells in r²SCAN+rVV10 at one k-point, without spin. A cell counts as relaxed if no force is over 0.15 eV/Å. A learned potential proposes how the ions follow a strain or a field, and directions in which it slides are pinned. That can leave one cell's modulus a fifth too high. The moduli are Voigt's averages, an upper bound. Neighbours are counted within 1.32 times the cation's usual distance to its three nearest anions, and their means are over the cations. The mean bond length averages each kind of bond's median. The formation energy is from the elements' crystals and molecules, whose runs had their own cutoff and k-meshes, with no correction. The electrons' responses are plain r²SCAN's. The spectrum is of independent electrons on a finer mesh, with the empty bands raised by HSE06's shift. Tauc's line is fitted where α is 30,000 to 200,000 per cm, and no gap is given where it ends well below the cells' lowest transitions. The index is at 633 nm, from ε∞ in a finite field, with that spectrum's dispersion.", "check_against_measurements": {"summary": "Against measurements on dense films and bulk glasses of oxides and oxynitrides, this method's mean error, and its root-mean-square error in a change, were: density 1% low and 5% (45 cases); Young's modulus 18% low and 21% (29 cases); index 1% high and 3% (34 cases); dielectric constant κ 3% low and 37% (76 cases); Tauc gap 13% low and 23% (31 cases, and 1 with no value). Over amorphous materials of all sorts, they were 1% high and 2% for 50 bond lengths, and 1% high and 13% for 53 coordination numbers. No formation energy or thermal conductivity was compared.", "properties": {"density": {"bar": "met", "least_change_taken_as_resolved": "12%"}, "Young's modulus": {"bar": "missed, with an error in a change of 21% (23% among films), against a bar of 11% and 64% for predicting no change", "least_change_taken_as_resolved": "26%"}, "refractive index": {"bar": "missed, with an error in a change of 4.1% among films, against a bar of 3.5% and 19% for predicting no change", "least_change_taken_as_resolved": "7%"}, "dielectric constant κ": {"bar": "missed, with an error in a change of 37% (45% among films), against a bar of 15% and 90% for predicting no change", "least_change_taken_as_resolved": "57%"}, "Tauc gap": {"bar": "missed, with an error in a change of 23%, against a bar of 9% and 39% for predicting no change", "least_change_taken_as_resolved": "26%"}, "mean bond length": {"bar": "missed, with an error in a change of 2.7% among films, against a bar of 2% and 22% for predicting no change", "least_change_taken_as_resolved": "4%"}, "mean coordination number": {"bar": "missed, with an error in a change of 13% (15% among films), against a bar of 10% and 69% for predicting no change", "least_change_taken_as_resolved": "17%"}}}, "atoms_in_the_cell": {"Al": 17, "O": 65, "P": 7, "Si": 11}, "density_g_per_cm3": 2.466, "youngs_modulus_gpa": 89.395, "mean_coordination": 4.171, "mean_bond_length_angstrom": 1.678, "formation_energy_ev_per_atom": -2.954, "static_dielectric_constant": 4.791, "refractive_index": 1.516, "tauc_gap_ev": 6.937, "bulk_modulus_gpa": 53.573, "shear_modulus_gpa": 36.58, "electronic_dielectric_constant": 2.271, "hse06_gap_between_levels_at_gamma_ev": 5.84, "failures": [], "structure_from_the_learned_potential": {"cubic_cell_side_angstrom": 11.092, "positions_angstrom": {"Al": [[3.327, 0.605, 8.477], [7.821, 4.781, 0.581], [7.835, 7.198, 1.987], [7.922, 2.572, 2.879], [3.194, 10.385, 1.778], [10.388, 7.455, 7.463], [7.252, 9.08, 6.719], [0.852, 3.946, 0.294], [2.641, 10.003, 4.982], [7.34, 1.934, 10.894], [5.373, 3.522, 3.817], [1.874, 7.911, 2.845], [1.332, 3.728, 6.587], [9.307, 9.777, 8.376], [4.653, 8.082, 6.824], [9.15, 6.442, 4.764], [6.072, 6.866, 4.412]], "O": [[3.994, 0.862, 2.079], [3.777, 9.191, 5.924], [6.688, 5.848, 1.359], [11.057, 8.91, 8.149], [9.308, 8.153, 1.733], [9.928, 0.638, 5.172], [4.308, 9.465, 0.837], [4.312, 6.282, 0.491], [5.669, 1.596, 0.29], [0.293, 4.55, 1.832], [3.519, 1.693, 7.114], [0.595, 4.945, 5.617], [1.805, 7.051, 4.357], [8.669, 0.902, 0.061], [10.232, 10.465, 1.437], [9.079, 5.527, 1.566], [9.224, 3.991, 8.199], [0.097, 0.496, 10.33], [4.784, 4.425, 2.468], [3.016, 0.638, 4.871], [6.058, 2.074, 2.729], [9.411, 9.705, 10.091], [9.353, 9.77, 3.662], [1.052, 9.887, 5.789], [0.314, 8.755, 2.852], [10.47, 11.072, 7.571], [10.276, 5.807, 3.61], [1.093, 2.255, 0.615], [10.597, 4.283, 10.256], [8.295, 5.27, 10.081], [8.675, 1.797, 7.098], [6.256, 10.869, 1.819], [7.586, 10.454, 8.104], [2.095, 10.531, 8.138], [7.193, 3.452, 4.277], [10.453, 7.23, 5.676], [2.054, 7.249, 1.248], [2.727, 9.475, 3.218], [2.5, 1.305, 9.906], [7.774, 10.341, 5.392], [7.722, 3.137, 1.082], [9.476, 3.468, 3.003], [1.296, 6.963, 7.105], [5.005, 6.967, 3.055], [5.814, 8.864, 7.955], [7.29, 2.574, 9.32], [6.849, 3.624, 6.972], [1.856, 10.952, 0.81], [4.721, 2.462, 5.025], [10.163, 6.216, 8.688], [8.258, 0.904, 3.431], [0.207, 2.382, 6.846], [2.461, 6.808, 9.603], [6.194, 7.909, 5.791], [7.775, 6.993, 3.763], [8.77, 8.372, 7.342], [5.771, 5.196, 5.031], [8.354, 5.379, 5.836], [4.956, 0.127, 8.786], [2.261, 4.805, 0.049], [6.746, 8.401, 1.469], [2.109, 4.628, 7.903], [3.886, 6.654, 7.404], [6.465, 9.846, 10.428], [2.38, 3.021, 5.371]], "P": [[10.084, 4.778, 2.525], [9.606, 4.968, 9.329], [8.757, 11.007, 4.453], [5.44, 1.094, 1.714], [3.402, 1.921, 5.602], [1.453, 0.982, 10.955], [10.105, 9.251, 2.36]], "Si": [[2.497, 6.191, 8.073], [7.1, 4.434, 5.608], [5.901, 9.542, 0.822], [10.153, 1.331, 6.675], [0.902, 6.493, 5.532], [5.068, 5.888, 1.852], [0.817, 10.06, 7.357], [7.949, 2.963, 7.946], [2.72, 6.333, 0.076], [6.137, 10.177, 8.892], [9.818, 10.93, 10.99]]}}, "structure_relaxed_by_dft": {"cubic_cell_side_angstrom": 11.088, "positions_angstrom": {"Al": [[3.324, 0.616, 8.47], [7.804, 4.771, 0.586], [7.842, 7.178, 1.983], [7.92, 2.567, 2.889], [3.195, 10.384, 1.782], [10.387, 7.451, 7.455], [7.253, 9.088, 6.704], [0.843, 3.95, 0.292], [2.636, 10.005, 4.981], [7.343, 1.925, 10.898], [5.369, 3.52, 3.817], [1.888, 7.91, 2.844], [1.321, 3.727, 6.582], [9.304, 9.769, 8.369], [4.662, 8.087, 6.821], [9.141, 6.454, 4.762], [6.061, 6.868, 4.405]], "O": [[4.006, 0.853, 2.092], [3.772, 9.191, 5.925], [6.677, 5.832, 1.372], [11.054, 8.904, 8.147], [9.308, 8.146, 1.755], [9.926, 0.64, 5.167], [4.31, 9.461, 0.842], [4.316, 6.278, 0.483], [5.681, 1.576, 0.309], [0.27, 4.545, 1.825], [3.506, 1.705, 7.108], [0.58, 4.944, 5.617], [1.81, 7.041, 4.35], [8.681, 0.905, 0.059], [10.23, 10.452, 1.435], [9.057, 5.526, 1.577], [9.21, 3.982, 8.204], [0.11, 0.471, 10.32], [4.767, 4.418, 2.471], [3.002, 0.642, 4.882], [6.059, 2.068, 2.738], [9.406, 9.686, 10.084], [9.38, 9.773, 3.666], [1.046, 9.877, 5.779], [0.333, 8.755, 2.837], [10.461, 11.062, 7.563], [10.265, 5.815, 3.609], [1.074, 2.255, 0.594], [10.606, 4.289, 10.235], [8.302, 5.27, 10.091], [8.665, 1.796, 7.088], [6.259, 10.847, 1.84], [7.588, 10.455, 8.096], [2.093, 10.538, 8.12], [7.187, 3.448, 4.284], [10.451, 7.237, 5.665], [2.062, 7.253, 1.246], [2.733, 9.477, 3.225], [2.499, 1.295, 9.904], [7.783, 10.334, 5.381], [7.728, 3.126, 1.093], [9.463, 3.48, 3.023], [1.289, 6.959, 7.101], [4.986, 6.968, 3.053], [5.813, 8.869, 7.952], [7.287, 2.557, 9.322], [6.836, 3.632, 6.975], [1.863, 10.965, 0.82], [4.706, 2.457, 5.018], [10.143, 6.209, 8.667], [8.261, 0.896, 3.427], [0.211, 2.377, 6.848], [2.46, 6.808, 9.595], [6.191, 7.914, 5.783], [7.762, 6.988, 3.761], [8.769, 8.37, 7.328], [5.765, 5.199, 5.026], [8.355, 5.383, 5.833], [4.951, 0.134, 8.775], [2.26, 4.805, 0.052], [6.755, 8.374, 1.44], [2.104, 4.628, 7.89], [3.885, 6.66, 7.394], [6.466, 9.865, 10.426], [2.369, 3.024, 5.365]], "P": [[10.07, 4.781, 2.531], [9.6, 4.966, 9.322], [8.764, 10.999, 4.444], [5.45, 1.079, 1.732], [3.391, 1.928, 5.598], [1.45, 0.98, 10.95], [10.114, 9.243, 2.363]], "Si": [[2.497, 6.191, 8.065], [7.097, 4.439, 5.609], [5.906, 9.53, 0.823], [10.146, 1.331, 6.67], [0.897, 6.49, 5.524], [5.059, 5.88, 1.853], [0.812, 10.056, 7.35], [7.935, 2.955, 7.943], [2.723, 6.332, 0.073], [6.139, 10.185, 8.887], [9.818, 10.912, 10.983]]}}, "run_times": ["melt and quench on the learned potential PET-MAD-S 1.6 (with VASP's single points, to correct its pressure), 6 runs (100 to 102 atoms): 4,666 to 7,770 s each on 4 vCPUs (AMD EPYC).", "r²SCAN+rVV10 relaxation in VASP, 6 runs (100 to 102 atoms): 278 to 462 s each on 16 vCPUs (AMD EPYC, Intel Xeon).", "r²SCAN response to a field in VASP, 4 runs (100 to 102 atoms): 704 to 1,426 s each on 16 vCPUs (AMD EPYC, Intel Xeon).", "r²SCAN response to a field in VASP (again, by damped steps, as the Born charges had missed their sum rule), 3 runs (100 atoms): 2,032 to 2,196 s each on 16 vCPUs (AMD EPYC).", "r²SCAN+rVV10 force constants in VASP, 4 runs (100 to 102 atoms): 423 to 624 s each on 16 vCPUs (AMD EPYC, Intel Xeon).", "r²SCAN+rVV10 elastic constants in VASP, 6 runs (100 to 102 atoms): 629 to 1,201 s each on 16 vCPUs (AMD EPYC, Intel Xeon).", "HSE06 levels in VASP, 4 runs (100 to 102 atoms): 85 to 189 s each on 16 vCPUs (AMD EPYC).", "r²SCAN optical spectrum in VASP, 4 runs (100 to 102 atoms): 405 to 799 s each on 16 vCPUs (AMD EPYC, Intel Xeon)."]}